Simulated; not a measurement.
{"formula": "ZnGeO3", "space_group": "R3c", "property": "vacancy", "of": {"defect": "Zn vacancy", "charge": 0}, "method": {"name": "r²SCAN supercell, relaxed in a fixed cell", "program": "dft", "known_error": "In 25 pure metals the vacancy's energy was 0.3 eV from the measured one on average and up to 1.1 eV off, and five vacancies other than O's in compounds with a gap were 0.2 to 1.1 eV too low; no alloy or metallic compound was checked, and of magnetic compounds only two oxides, whose O vacancies were 0.3 and 0.9 eV too high."}, "notes": ["It is in a supercell of 80 atoms that repeats every 10.0 Å.", "In the compound the chemical potential of Zn is at most its element's, and wherever it is lower, the vacancy costs less by as much.", "Only the neutral defect was calculated, though in a crystal with a gap a charged one may cost less.", "The remaining notes are on the crystal's structure and ground state.", "The gap of an oxide of Zn, Cd, In or tetravalent Sn in r²SCAN is often half the real one."], "caution": "Some of these results are doubtful; see the notes after them.", "values": {"formation_energy_with_its_atom_put_in_its_element_eV": 6.11, "the_same_with_no_atom_moved_eV": 7.07, "element_as": "hcp Zn (space group P6_3/mmc)", "change_of_net_moment_muB": null}, "structure": {"cell": {"a": 5.016, "c": 13.051}, "sites": [["Zn", "6a", 0, 0, 0], ["Ge", "6a", 0, 0, 0.2238], ["O", "18b", 0.0542, 0.345, 0.2967]], "relaxed_in": "r²SCAN", "starting_structure": "a calculated one from the Open Quantum Materials Database"}, "ground_state": {"method": "r²SCAN", "program": "dft", "energy_above_hull_meV_per_atom": 81, "magnetic_order": "none"}, "notes_on_the_results": {"notes": ["Relaxing moves the nearest atoms: 6 O by 0.08 Å outwards on average.", "It has no moment. A state with 1.5 μB lies 0.03 eV lower in this cell. It was set aside, since it lies higher once each has its estimated correction for band filling. That estimate is rough for such a vacancy, so its moment is unsure. The crystal's gap in r²SCAN is 2.46 eV, and the vacancy leaves 2.0 holes in the valence band or near it. Electrons or holes crowd the band of so small a cell, and an estimate of that, 0.17 eV, has been taken off the energy. Even so, the vacancy's energy can lie 0.5 eV from a lone one's.", "Many real oxides, nitrides and halides trap a hole on one or two anions beside a cation's vacancy, and a functional without exact exchange tends to spread it. So such a vacancy's empty levels may lie much deeper in the gap, and nothing here shows that it is a shallow acceptor.", "A learned potential (PET-OMat) gave DFT its first guess, and found no other low minimum by pushing the atoms around this vacancy. Four further starting structures for DFT had a new bond between two of the vacancy's anions. Those gave no clearly lower form. Also relaxed: the same site from a starting structure with bonded anions, 0.75 eV higher (its largest move is O's 0.77 Å and its shortest new contact is O–O at 1.50 Å); the same site from a starting structure with bonded anions, 1.10 eV higher (its largest move is O's 1.17 Å and its shortest new contact is O–O at 1.51 Å); the same site from a starting structure with bonded anions, 1.50 eV higher (its largest move is O's 0.92 Å and its shortest new contact is O–O at 1.52 Å); the same site from a starting structure with bonded anions, 2.00 eV higher.", "The remaining notes are on the crystal's structure and ground state.", "Another structure of this formula, one from the Materials Project in space group R-3, lies 65 meV per atom below the crystal."]}, "run_times": {"this_property": ["The learned potential PET-OMat, relaxations of a supercell with a vacancy (79 atoms, 1 defect position): 66 s on 16 vCPUs (AMD EPYC).", "r²SCAN relaxation in a fixed cell, 7 runs (2×2×2 k-mesh): from 18 s (79 atoms, 5 steps) to 3.5 min (79 atoms, 10 steps) on 16 vCPUs, summing to 9.7 min.", "r²SCAN single point, 11 runs (79 atoms): from 20 s to 7.4 min (both of those: 2×2×2 k-mesh, spin-polarised) on 16 vCPUs, summing to 15 min.", "r²SCAN single point, 3 runs: from 6 s (10 atoms, 4×4×4 k-mesh) to 27 s (79 atoms, 2×2×2 k-mesh) on 4 vCPUs (AMD EPYC), summing to 41 s.", "Together these used 7.0 vCPU-hours.", "Its runs, timed or not, include those on the perfect crystal, but not any shared ones behind its element's energy."]}}